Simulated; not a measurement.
{"formula": "NaTl3(SeO4)2", "space_group": "P-3m1", "property": "effective masses", "method": {"name": "r²SCAN without spin–orbit coupling or phonons, as the bare bands' conductivity masses, averaged over each edge's carriers at 300 K", "program": "The DFT code and BoltzTraP2 26.3.1", "known_error": "Without spin–orbit coupling, masses in compounds of Tl, Pb, Bi, Po or At can be far off, and in our tests on two lead chalcogenides were about four times the measured ones or more."}, "notes": ["A carrier's mass is the harmonic mean over directions.", "The distance to the next band is the least at one k-point, among the states within 0.1 eV of the edge.", "Spin–orbit coupling on its heavy atoms can change the masses markedly.", "The remaining notes are on the crystal's structure and ground state.", "The gap in r²SCAN is typically 20 to 30% too narrow, by our tests.", "With spin–orbit coupling a gap in r²SCAN is usually too narrow, so it needn't be nearer the real one than the gap without."], "caution": "Some of these results are doubtful; see the notes after them.", "structure": {"cell": {"a": 5.971, "c": 7.721}, "sites": [["Na", "1a", 0, 0, 0], ["Tl", "1b", 0, 0, 0.5], ["Tl", "2d", "1/3", "2/3", 0.1763], ["Se", "2d", "1/3", "2/3", 0.727], ["O", "2d", "1/3", "2/3", 0.5152], ["O", "6i", 0.1832, 0.8168, 0.802]], "relaxed_in": "r²SCAN", "starting_structure": "a calculated one, made by putting other elements into a structure from the Materials Project or the Crystallography Open Database and relaxing it with the learned potential PET-OMat"}, "values": {"electron_mass_mₑ": 0.54, "electron_masses_by_direction_mₑ": {"in the ab plane": 0.62, "along c": 0.43}, "electron_density_of_states_mass_mₑ": 1.1, "effective_density_of_conduction_states_at_300_K_per_cm3": 3.1e+19, "conduction_bottom_at": "L", "distance_to_the_next_conduction_band_eV": 0.59, "hole_mass_mₑ": 1.5, "hole_masses_by_direction_mₑ": {"in the ab plane": 2.0, "along c": 1.0}, "hole_density_of_states_mass_mₑ": 5.9, "effective_density_of_valence_states_at_300_K_per_cm3": 3.6e+20, "valence_top_at": "H", "distance_to_the_next_valence_band_eV": 0.0}, "ground_state": {"method": "r²SCAN", "program": "dft", "energy_above_hull_meV_per_atom": 4, "magnetic_order": "none"}, "notes_on_the_results": {"notes": ["The valence band comes within 0.02 eV of its top at L too.", "Two bands meet at the valence top, to within 5 meV.", "HSE06 puts a band edge in another valley, so the masses may differ from these."]}, "run_times": {"this_property": ["r²SCAN single point with band energies, 3 runs (14 atoms, 36 k-points): from 7 s (bands at 1 k-point) to 27 s (bands at 50 k-points) on 4 vCPUs (Intel Xeon), summing to 53 s.", "r²SCAN single point with band energies, 4 runs (14 atoms, 36 k-points): from 12 s (bands at 256 k-points) to 23 s (bands at 186 k-points) on 16 vCPUs (Intel Xeon), summing to 76 s.", "BoltzTraP2, band interpolation and Boltzmann transport (14 atoms, 5 bands, 498 irreducible k-points): 22 s on 4 vCPUs (AMD EPYC).", "Together these used 25 vCPU-minutes."]}}